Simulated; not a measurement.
{"material": "rock-salt MgO with 2 Be for Mg in 16 formula units, with its cations in a quasi-random order, as a (111) film clamped to the lattice of NbN", "wanted": "its permittivity, soft modes and gap, as a capacitor's dielectric", "series": ["rock-salt MgO with n times 1 Be for Mg, with its cations in a quasi-random order, as a (111) film clamped to the lattice of NbN: the share changes", "rock-salt MgO with 2 Be for Mg in 16 formula units, with its cations in a quasi-random order, as a (hkl) film clamped to the lattice of NbN: the film's plane changes", "rock-salt MgO with 2 Be for Mg in 16 formula units, with its cations in a quasi-random order, as a (111) film clamped to the lattice of an electrode: the electrode changes"], "method": "Plane-wave PAW DFT in VASP 6.6.1 (a patched build, r10), at 0 K and without spin, in a neutral periodic cell, Mg₁₄Be₂O₁₆. It has a cutoff of 600 eV, mostly the GW potentials, a correction for Pulay stress, and 16 k-points, moved a quarter of a step off Γ. Its cations' order is the one in that cell whose pair correlations are nearest to a random alloy's. The learned potential PET-MAD searched for distortions from 33 shaken starts, and PBEsol relaxed its lowest 2 minima and went on from the lowest. As each Be can leave its site in many ways, the stress-free cell at first had three searches, of which a later one replaced the first only if PBEsol put it 3 meV per formula unit lower. Each functional relaxed the atoms and the lattice itself, and went on downhill wherever a vibration at Γ was unstable, alone or with a strain, whose stiffness was taken from the learned potential. So only distortions with this cell's period were tried. PBEsol then relaxed the cell again from the lowest minimum of at least eight more searches, each four times as long as the first and from another seed. None ended in another form of this phase that was clearly lower. Lower forms may remain. The film is a bulk cell with no surfaces, which can stretch and shear out of its plane. Its strain is counted from the stress-free cell's lattice in the same functional, with the shear that its dopants' order gives it, and is positive in tension. The electrode gives only its lattice, which is relaxed in that functional without spin. The misfit is between the two crystals' lattices, each averaged to its ideal phase's symmetry. Force constants are by central differences: along all 93 directions in PBEsol, and along the soft and polar ones (12 in r²SCAN+rVV10 and 14 in the LDA) in the others, with PBEsol's between the rest. Optical permittivities and Born charges are by perturbation theory, which VASP doesn't have for meta-GGAs. So each permittivity that is labelled r²SCAN+rVV10 has that functional's structure and forces, but PBEsol's optical part and Born charges on that structure. For fields of 1 MV/cm, the atoms are relaxed at fixed strain under the field's forces on their zero-field Born charges, with the symmetry that the field leaves. Gaps are on a finer mesh through Γ. A hybrid's is for the r²SCAN+rVV10 structure, as PBEsol's gap there plus the hybrid's change from it on a coarse mesh. The dielectric-dependent hybrid is PBE0 with its share of exact exchange set to 1 over PBEsol's mean optical permittivity there.", "definitions": "Permittivities are relative and at fixed strain, for one domain with classical ions at 0 K, and have no part from moving walls, hopping defects or carriers. a, b and c are the conventional axes of the ideal rock-salt structure, as this cell deforms them. Where it shears them, values along a, b and c are along the three perpendicular directions that lie nearest to them. A mean is a third of the trace. A numerical range is for every force constant being 0.1 eV/Å² stiffer or softer, and a permittivity is given as over a value where a direction that carries a dipole is too flat to resolve. The permittivity between two fields is the change in electric displacement over the change in field, each applied to the relaxed cell. An axis's soft mode is the lowest transverse vibration that gives at least a tenth of the ions' permittivity along it, or else the one that gives most. Where several give about a tenth, a slight change in the forces can change which that is. Even with no strain, a film's plane can split equal vibrations, and so their share. A negative frequency is an imaginary one. A polar distortion is one that allows a polarisation which the ions on their ideal sites wouldn't, and may be only a dopant's off-centring. Shifts are from the nearest ideal sites, less the anions' mean shift. Their polarisation has no part from the electrons, and includes that of the atoms that move around a dopant or vacancy, which isn't ferroelectricity. Space groups hold within 0.012 Å, and coordinations are Hoppe's effective ones. A cell's framework is the bonds of the cations on Mg's sites, up to 1.3 times each one's mean length. The cell counts as its phase while it keeps most of the ideal framework's bonds, gains few others, and keeps roughly its shape, so it may be tilted, distorted, or rebuilt around a dopant.", "known_errors": ["Against measurements, where the first method is judged by marks that were set beforehand. In these checks alone, a cell with any polar distortion counts as having a 1/ε of 0, since none of the measured crystals is ferroelectric.", "1/ε of rock-salt oxides at room temperature, in r²SCAN+rVV10, PBEsol and the LDA: 4 values are off by a mean 20%, 32% and 29%, or with signs −18%, −32% and −27% (mark 20%). That passes.", "1/ε between undoped oxides or their axes, in r²SCAN+rVV10, PBEsol and the LDA: 20 changes are off by 23%, 24% and 26% of their mean size (mark 50%); the sign is right in 20, 20 and 20 of 20 (mark 80%). That passes. Scored again afterwards, with each polar cell's own permittivity: 20 changes are off by 24%, 26% and 26% of their mean size; the sign is right in 20, 19 and 20 of 20.", "1/ε with doping or alloying, in rutile, perovskites and MgO, where Al in rutile has only a sign, in r²SCAN+rVV10, PBEsol and the LDA: 7 changes are off by 132%, 122% and 136% of their mean size (mark 50%); the sign is right in 8, 5 and 7 of 10 (mark 80%). That misses. Scored again afterwards, with each polar cell's own permittivity: 7 changes are off by 62%, 72% and 63% of their mean size; the sign is right in 8, 6 and 7 of 10.", "Anatase's soft mode under strain, with no measurement on strained rutile, in r²SCAN+rVV10, PBEsol and the LDA: 3 changes are off by 113%, 121% and 62% of their mean size (mark 50%); the sign is right in 3, 3 and 3 of 3 (mark 100%). That misses.", "The permittivity in a field has no check against measurements for such oxides.", "Undoped oxides' soft modes at room temperature, in r²SCAN+rVV10, PBEsol and the LDA: 11 values are off by a mean 17%, 27% and 15%, or with signs −14%, −27% and −9% (mark 15%). That misses.", "Lattice constants from rutile to RuO₂, IrO₂ and SnO₂, in r²SCAN+rVV10, PBEsol and the LDA: 6 changes are off by 10%, 17% and 16% of their mean size (mark 20%); the sign is right in 6, 6 and 6 of 6 (mark 100%). That passes.", "Undoped oxides' lattice constants at room temperature, in r²SCAN+rVV10, PBEsol and the LDA: 12 values are off by a mean 0.2%, 0.3% and 1.2%, or with signs −0.2%, −0.3% and −1.2% (mark 0.5%). That passes.", "Undoped oxides' optical permittivity, which for the first method is PBEsol's on its structure, in r²SCAN+rVV10, PBEsol and the LDA: 7 values are off by a mean 15%, 16% and 15%, or with signs 15%, 16% and 15% (mark 10%). That misses.", "Undoped oxides' gaps, mostly optical ones, in HSE06, the dielectric-dependent hybrid, r²SCAN+rVV10, PBEsol and the LDA: 18 values are off by a mean 8%, 6%, 29%, 42% and 40%, or with signs −2.6%, 3.0%, −29%, −42% and −40% (mark 10%); 11 changes are off by 38%, 20%, 38%, 48% and 43% of their mean size (mark 50%); the sign is right in 10, 11, 10, 9 and 10 of 11 (mark 80%). That passes.", "Measured films of about Mg₁₃Be₃O₁₆ have a permittivity of 18 (Lee and others), nearly twice MgO's, which this method misses: r²SCAN+rVV10 gives about 9.6, against MgO's 9.5.", "A finer k-mesh moved a soft mode's force constant by up to 0.1 eV/Å² in rutile, anatase and SrTiO₃, which is about 3% of a permittivity of 100, and 30% of one of 1,000. Equivalent axes can differ by as much. Four cases were repeated whole on finer meshes, which moved their gaps by under 1%.", "In the first 63 repeats in Quantum ESPRESSO, with other potentials, PBEsol's 1/ε differed by a median 3%. Soft crystals differed more: KTaO₃'s permittivity was about 330 here and 2,500 there, and BaO's 109 and 75.", "A doped cell is one arrangement, and not an average over them. So the arrangement, and the cell's shape, can decide the sign of a change, and of a trend with the share.", "The learned potential slightly favours polar forms. Of the first 135 cells that were searched again from another seed, two ended lower, by 1 and 4 meV per formula unit. "], "static_permittivity_normal_to_the_film": {"r²SCAN+rVV10": 12.2, "PBEsol": 12.3, "LDA": 11.8}, "static_permittivity_along_a_b_c": {"r²SCAN+rVV10": [13.8, 12.2, 12.1], "PBEsol": [13.7, 12.2, 12.1], "LDA": [13.1, 11.8, 11.6]}, "mean_static_permittivity": {"r²SCAN+rVV10": 12.7, "PBEsol": 12.7, "LDA": 12.2}, "optical_permittivity_along_a_b_c": {"PBEsol on the r²SCAN+rVV10 structure": [3.28, 3.26, 3.25], "PBEsol": [3.28, 3.26, 3.26], "LDA": [3.23, 3.21, 3.2]}, "normal to the film": {"static_permittivity's_numerical_range": {"r²SCAN+rVV10": [12.0, 12.3], "PBEsol": [12.1, 12.4], "LDA": [11.7, 11.9]}, "permittivity_between_fields_of_±1_MV_per_cm": {"r²SCAN+rVV10": 12.2, "PBEsol": 12.3, "LDA": 11.8}, "polarisation_gained_in_each_field_uC_per_cm2": {"r²SCAN+rVV10": [0.99, 0.99], "PBEsol": [1.0, 1.0], "LDA": [0.96, 0.96]}, "energy_stored_in_each_field_J_per_cm3": {"r²SCAN+rVV10": [0.49, 0.5], "PBEsol": [0.5, 0.5], "LDA": [0.48, 0.48]}}, "soft_mode_along_a_b_c_per_cm": {"r²SCAN+rVV10": [302, 368, 389], "PBEsol": [298, 369, 383], "LDA": [168, 371, 393]}, "its_share_of_the_ions'_permittivity": {"r²SCAN+rVV10": [0.13, 0.09, 0.07], "PBEsol": [0.1, 0.09, 0.08], "LDA": [0.08, 0.06, 0.08]}, "the_cell's_lowest_and_highest_optical_vibration_per_cm": {"PBEsol": [154, 876]}, "gap_eV": {"r²SCAN+rVV10": 4.46, "PBEsol": 3.68, "LDA": 3.88, "HSE06": 5.38, "dielectric-dependent hybrid": 6.68}, "dielectric-dependent_hybrid's_share_of_exact_exchange": 0.306, "space_group": {"r²SCAN+rVV10": "P1, with a polar distortion", "PBEsol": "P1, with a polar distortion", "LDA": "P1, with a polar distortion"}, "a_b_c_A": {"r²SCAN+rVV10": [4.34, 4.296, 4.288], "PBEsol": [4.33, 4.291, 4.285], "LDA": [4.291, 4.256, 4.25]}, "angles_deg": {"r²SCAN+rVV10": [93.5, 92.4, 92.5], "PBEsol": [93.0, 92.0, 92.0], "LDA": [93.4, 92.3, 92.4]}, "volume_per_formula_unit_A3": {"r²SCAN+rVV10": 19.91, "PBEsol": 19.85, "LDA": 19.34}, "mean_polar_shift_of_Mg_along_a_b_c_A": {"r²SCAN+rVV10": [0.034, -0.033, 0.026], "PBEsol": [0.029, -0.033, 0.028], "LDA": [0.028, -0.032, 0.027]}, "polarisation_of_the_ions'_shifts_by_formal_charges_uC_per_cm2": {"r²SCAN+rVV10": 22.6, "PBEsol": 22.0, "LDA": 22.2}, "as_a_film": {"normal_along_a_b_c": [0.57, 0.58, 0.58], "electrode's_a_A": {"r²SCAN+rVV10": [4.405], "PBEsol": [4.381], "LDA": [4.358]}, "strain_of_a_that_sets_the_plane_percent": {"r²SCAN+rVV10": [5.67], "PBEsol": [4.58], "LDA": [5.32]}, "mean_stress_in_the_plane_GPa": {"r²SCAN+rVV10": 16.1, "PBEsol": 12.5, "LDA": 15.2}, "energy_over_the_stress-free_cell_meV_per_formula_unit": {"r²SCAN+rVV10": 115.8, "PBEsol": 71.9, "LDA": 99.3}}, "what_explains_them_in_r²SCAN+rVV10": {"by_element": {"Be": {"mean_bond_A": 1.607, "shortest_bond_A": 1.575, "coordination": 3.0, "largest_shift_A": 0.98, "mean_PBEsol_born_charge_along_a_b_c_e": [1.82, 1.79, 1.78]}, "Mg": {"mean_bond_A": 2.138, "shortest_bond_A": 2.006, "coordination": 5.7, "largest_shift_A": 0.2, "mean_PBEsol_born_charge_along_a_b_c_e": [2.0, 2.0, 2.0]}, "O": {"largest_shift_A": 0.29, "mean_PBEsol_born_charge_along_a_b_c_e": [-1.98, -1.98, -1.97]}}, "framework's_bonds": {"ideal": 96, "lost": 6, "new": 0}, "valence_edge": {"over_the_mean_potential_at_the_oxygen_cores_eV": 121.66, "elements'_shares": {"O": 0.98}}, "conduction_edge": {"over_the_mean_potential_at_the_oxygen_cores_eV": 126.12, "elements'_shares": {"O": 0.5, "Mg": 0.43, "Be": 0.07}}}, "changes": {"from": "rock-salt MgO with 2 Be for Mg in 16 formula units, with its cations in a quasi-random order, as a (111) film at 0% biaxial strain", "1000 over the static permittivity normal to the film": {"r²SCAN+rVV10": -23.0, "PBEsol": -17.5, "LDA": -19.6, "methods_agree_on_the_sign": "yes"}, "1000 over the mean static permittivity": {"r²SCAN+rVV10": -24.1, "PBEsol": -17.7, "LDA": -19.4, "methods_agree_on_the_sign": "yes"}, "the permittivity between fields of ±1 MV/cm normal to the film": {"r²SCAN+rVV10": 2.7, "PBEsol": 2.2, "LDA": 2.21, "methods_agree_on_the_sign": "yes"}, "the gap, in eV": {"r²SCAN+rVV10": -1.04, "PBEsol": -0.78, "LDA": -0.97, "HSE06": -1.06, "dielectric-dependent hybrid": -1.16, "methods_agree_on_the_sign": "yes"}}, "r²SCAN+rVV10_structure": {"cell_A": [[4.181, 4.054, 4.036], [4.333, 4.313, -4.534], [-4.342, 4.531, -4.31]], "fractional_positions": {"Be": "0.2567 0.8805 0.7613; 0.2462 0.2362 0.8846", "Mg": "0.0121 0.2653 0.2371; 0.0039 0.0107 0.0046; 0.9842 0.7443 0.7574; 0.9960 0.5077 0.4853; 0.5009 0.2538 0.7353; 0.2516 0.5013 0.2434; 0.2481 0.7509 0.4921; 0.4874 0.0214 0.4872; 0.7384 0.0119 0.2487; 0.7698 0.2472 0.5148; 0.7559 0.5031 0.7596; 0.4983 0.7606 0.2555; 0.5122 0.4745 0.0221; 0.7356 0.7657 0.9994", "O": "0.0313 0.9723 0.5457; 0.0052 0.2611 0.7614; 0.9761 0.5303 0.9966; 0.4846 0.0231 0.9999; 0.2505 0.9891 0.2668; 0.5036 0.5066 0.5068; 0.9931 0.7626 0.2499; 0.2520 0.4633 0.7640; 0.2454 0.2734 0.4769; 0.5288 0.2502 0.2766; 0.7486 0.0064 0.7569; 0.4816 0.7504 0.7615; 0.2518 0.7550 0.9833; 0.7476 0.5088 0.2551; 0.7561 0.2538 0.0078; 0.7463 0.7586 0.5026"}}, "run_times": ["a search with the learned potential PET-MAD, 12 runs (8 to 32 atoms): 32 to 307 s each on 16 vCPUs (AMD EPYC).", "a search with the learned potential PET-MAD, 9 runs (32 atoms): 117 to 192 s each on 32 vCPUs (AMD EPYC, Intel Xeon).", "PBEsol relaxation in VASP, 12 runs (32 atoms): 72 to 134 s each on 32 vCPUs (AMD EPYC, Intel Xeon).", "PBEsol forces on displaced atoms in VASP, 22 runs (32 atoms): 294 to 804 s each on 32 vCPUs (AMD EPYC, Intel Xeon).", "r²SCAN+rVV10 relaxation in VASP, 2 runs (32 atoms): 449 to 678 s each on 32 vCPUs (AMD EPYC).", "PBEsol permittivity and Born charges by perturbation theory in VASP, 4 runs (32 atoms): 293 to 534 s each on 32 vCPUs (AMD EPYC, Intel Xeon).", "r²SCAN+rVV10 forces on displaced atoms in VASP, 11 runs (32 atoms): 284 to 564 s each on 32 vCPUs (AMD EPYC, Intel Xeon).", "r²SCAN+rVV10 relaxation under constant forces in VASP, 4 runs (32 atoms): 382 to 548 s each on 32 vCPUs (AMD EPYC).", "PBEsol relaxation under constant forces in VASP, 4 runs (32 atoms): 93 to 110 s each on 32 vCPUs (AMD EPYC, Intel Xeon).", "LDA relaxation in VASP, 2 runs (32 atoms): 68 to 135 s each on 32 vCPUs (AMD EPYC, Intel Xeon).", "LDA forces on displaced atoms in VASP, 9 runs (32 atoms): 53 to 345 s each on 32 vCPUs (AMD EPYC, Intel Xeon).", "LDA permittivity and Born charges by perturbation theory in VASP, 2 runs (32 atoms): 261 to 325 s each on 32 vCPUs (AMD EPYC).", "LDA relaxation under constant forces in VASP, 4 runs (32 atoms): 86 to 106 s each on 32 vCPUs (AMD EPYC).", "PBEsol relaxation in VASP (8 atoms): 451 s on 16 vCPUs (AMD EPYC).", "r²SCAN+rVV10 relaxation in VASP (8 atoms): 963 s on 16 vCPUs (Intel Xeon).", "LDA relaxation in VASP (8 atoms): 536 s on 16 vCPUs (AMD EPYC).", "r²SCAN+rVV10 levels on a fine mesh in VASP (32 atoms): 123 s on 32 vCPUs (Intel Xeon).", "PBEsol levels on a fine mesh in VASP, 3 runs (32 atoms): 60 to 129 s each on 32 vCPUs (AMD EPYC, Intel Xeon).", "LDA levels on a fine mesh in VASP (32 atoms): 111 s on 32 vCPUs (AMD EPYC).", "HSE06 single point in VASP, 2 runs (32 atoms): 399 to 1,100 s each on 32 vCPUs (AMD EPYC).", "dielectric-dependent hybrid single point in VASP (32 atoms): 444 s on 32 vCPUs (Intel Xeon)."]}